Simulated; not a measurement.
{"formula": "MoPd6Cu", "space_group": "P4/mmm", "property": "optical response and colour of a metal", "method": {"name": "r²SCAN", "program": "dft", "known_error": "In our tests on 21 metals, its reflectance near 633 nm missed the measured one by 4 percentage points in the median, but by 19 to 28 in copper, TiN and AuAl₂, and in an earlier test by 38 in VN."}, "notes": ["The spectrum is that of independent particles, without local fields or spin–orbit coupling. The free electrons' damping isn't calculated, but taken as 0.1 eV. The transitions between bands are smeared by 0.1 eV, and their lifetimes, which would smooth peaks and dips, are left out.", "A reflectance is a flat surface's at normal incidence, and the colour is that of its mirror reflection in daylight. They and ε are means over polarisations. The film is free-standing and has that mean ε, and the sunlight is AM1.5G. The sphere is far smaller than the wavelength, and a value for a range is a mean over photon energy.", "The lowest plasmon is taken as the first energy at which ε₁ rises through zero with an ε₂ under 2, or under 5 if that zero is sharp. The strongest peak of energy loss can lie far higher. Over 8 eV ε₁ often grazes zero, so the plasmon can be many eV wide, and another zero could have counted. Its energy hasn't been tested against measurement."], "values": {"unscreened_plasma_energy_of_free_electrons_eV": 3.4, "least_unscreened_plasma_energy_over_polarisations_eV": 3.03, "polarisation_of_plasmon_and_onset": "across c", "lowest_plasmon_eV": 8.62, "interband_onset_eV": null, "reflectance_percent": {"450 nm": 69, "550 nm": 72, "633 nm": 72, "650 nm": 72}, "permittivity_at_633_nm": {"ε1": -17, "ε2": 42}, "interband_ε2": {"0.5 eV": 62, "0.75 eV": 67, "1 eV": 71, "1.25 eV": 61, "1.5 eV": 61, "2 eV": 40, "3 eV": 16, "5 eV": 5.8}, "plasmonic_quality_−ε1/ε2_at_633_nm": 0.41, "colour_CIELAB": {"L*": 88, "a*": -1, "b*": 3, "C*": 3}, "sunlight_absorbed_by_an_opaque_piece_percent": 30, "daylight_through_a_10_nm_film_percent": 11, "width_of_hyperbolic_range_eV": 0.0, "absorption_of_a_small_sphere_in_water_um2_per_um3": {"400 to 700 nm": 9.3, "700 to 1350 nm": 2.2}, "mean_interband_ε2_from_800_to_2500_nm": 66}, "structure": {"cell": {"a": 5.504, "c": 3.83}, "sites": [["Mo", "1a", 0, 0, 0], ["Pd", "2f", 0, 0.5, 0], ["Pd", "4k", 0.2466, 0.2466, 0.5], ["Cu", "1c", 0.5, 0.5, 0]], "relaxed_in": "r²SCAN", "starting_structure": "a guess, made by putting other elements into another crystal's structure, and relaxing or resizing it with learned potentials"}, "ground_state": {"method": "r²SCAN", "program": "dft", "energy_above_hull_meV_per_atom": 2, "magnetic_order": "none"}, "notes_on_the_results": {"notes": ["The free electrons' plasma energy is 3.40 eV (3.6 across c and 3.0 along c). The plasmon is given for light polarised across c, where the crystal conducts best. That polarisation's ε₁ first rises through zero at 0.37 eV, but with an ε₂ of 70 that is too damped to count as a plasmon. The lowest zero that is sharp, or has little loss, is the plasmon at 8.62 eV.", "Up to 8 eV, the mean ε₂ of the transitions between bands has a local peak of 72 at 0.7 eV. For light polarised across c, the ε₂ of the transitions between bands is already over 1 at 0.3 eV, the lowest energy that is looked at, so no onset is given. A clear window, in which it stays under 1 just above the plasmon, is looked for only where the plasmon lies under 5 eV.", "At 633 nm, depending on the polarisation, it reflects 71% across c and 74% along c, a contrast of 3 points.", "The absorption of a small sphere of it in water has no strong, clear peak between 0.5 and 5 eV, but rises to 92 μm² per μm³ by 5 eV. The sphere's plasmon needs ε₁ near −3.5 and a small ε₂.", "From 1.48 eV to 1.65 eV, ε₁ is negative for one polarisation and positive for another. But to count as hyperbolic it has to be larger in size than ε₂ in both, and no such range is 0.05 eV wide. Within that stretch it comes nearest at 1.60 eV, where ε is −6.1 + 58i across c and 8.5 + 74i along c."]}, "run_times": {"this_property": ["r²SCAN single point with independent-particle optics (8 atoms, 504 k-points, 252-point k-mesh for the optics, 144 bands, k·p interpolation between the k-points): 2.3 min on 4 vCPUs (AMD EPYC)."]}}